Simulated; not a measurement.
{"formula": "Sr2AlSnTe5", "space_group": "Cmc2_1", "property": "Bader charges", "method": {"name": "r²SCAN+rVV10, with Bader's analysis of the density", "program": "our DFT code", "known_error": "In our tests on over 100 crystals, our DFT code's and VASP's mean charges of an element differed by 0.01 e in the median, and by about 0.3 e at most, in perchlorates, where our DFT code's match a calculation with all the electrons."}, "notes": ["Sites are numbered by element in the order of the structure's list, and are given only where an element's atoms differ by 0.05 e or more.", "A Bader charge is not an oxidation state: in a salt it's usually smaller, and in an alloy it also counts how the atoms share the space.", "Our own script averages the atoms' charges, and gives any maximum of the density on a bond between two like atoms of a non-metal or metalloid to those atoms.", "Electrons between the atoms, as in an electride, count as an atom's unless the density has a maximum there.", "The values leave out spin–orbit coupling."], "structure": {"cell": {"a": 4.31, "b": 20.304, "c": 13.547}, "sites": [["Sr", "4a", 0, 0.1093, 0], ["Sr", "4a", 0, 0.1222, 0.3697], ["Al", "4a", 0, 0.4354, 0.2377], ["Sn", "4a", 0, 0.2192, 0.6507], ["Te", "4a", 0, 0.0457, 0.6262], ["Te", "4a", 0, 0.2771, 0.9964], ["Te", "4a", 0, 0.3137, 0.3106], ["Te", "4a", 0, 0.3594, 0.6812], ["Te", "4a", 0, 0.4996, 0.4018]], "relaxed_in": "r²SCAN+rVV10", "starting_structure": "a calculated one from the Alexandria database"}, "values": {"mean_charges_e": {"Sr": 1.49, "Al": 1.97, "Sn": 0.77, "Te": -1.14}, "charges_of_unlike_sites_e": {"Te1": -1.31, "Te2": -0.87, "Te3": -1.02, "Te4": -1.11, "Te5": -1.4}, "mean_basin_volumes_Å3": {"Sr": 20.7, "Al": 8.5, "Sn": 23.8, "Te": 44.5}}, "ground_state": {"method": "r²SCAN+rVV10", "program": "our DFT code", "energy_above_hull_meV_per_atom": 43, "magnetic_order": "none"}, "run_times": {"this_property": ["Our DFT code, r²SCAN+rVV10 single point with Bader charges (18 atoms, 144 k-points): 51 s on 16 vCPUs (Intel Xeon)."]}}